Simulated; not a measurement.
{"material": "amorphous SiO₂/largely crystalline HfO₂ with an oxide layer of 50% In and 50% La, at 10.9×10¹⁴ cations/cm²", "family": "thinner and thicker dipole layers between amorphous silica and largely crystalline hafnia", "design": {"dopant": "In", "codopant": "La", "share": 50, "cations": 12}, "added_cations_1e14_per_cm2": {"In": 5.44, "La": 5.44}, "method": "Learned potentials made this structure. NEP89 quenched the two films, and PET-MAD relaxed them, and then, with every mass set to 25 u, melted the middle of the stack at 5000 K, held it at 3200 K for 4.5 ps, cooled it to 1400 K in 9 ps and then to 100 K, and relaxed it. r²SCAN at 500 eV (PAW, Γ point, dipole correction) then relaxed it for up to 12 steps, towards 0.12 eV/Å. Atoms tagged 0 stayed where the potentials put them, and those tagged 2 moved as one body. The undoped stacks' and crystalline oxides' values were calculated beforehand in the DFT code, with the same PAW files. A threshold shift is the vacuum step of a blank, which is the same stack with a layer of HfO₂, less this stack's. The blank's layer has as many cations as this one. What HSE06 adds to the blank is taken from a blank with eight. No cell was tested for whether bonds still join the silica to the hafnia.", "check_against_measurements": "At this dose the method failed its check. With La, Al and Y, mean shifts from the blank were 0.37 V off, where predicting no shift gives 0.29, though the three came out in the measured order. From the stack with no layer, which wasn't the check's zero, they were 0.20 V off. The measured values were interpolated or scaled from other doses, and the other elements and quantities are unchecked at this one. No measured shift was compared for In. Measured with La alone, in other stacks: −55 mV for each 10¹⁴/cm² (Suarez-Segovia et al., IEEE Electron Device Letters), and −0.35 V from a cap of unknown dose (Sato et al., VLSI Symposium 2008).", "limits": "There is no silicon channel, gate metal or fixed charge, and the layer was put at the interface by hand. The potentials have no explicit long-range electrostatics. PET-MAD's energies favour large dipoles more than r²SCAN's do, so it probably exaggerates differences between layers. The slab's free faces can set its gap. The melt's height is fixed by an assumed volume for each oxide, which the added thickness mostly repeats.", "note": "This is one small glass. Its step scatters from glass to glass by 0.6 to 1.2 V, depending on the layer, so only the mean of many is a prediction. A state's shares are as the DFT code divides it among the atoms, and another division would give other shares.", "zero_of_the_shifts": "The blank only adds HfO₂ to HfO₂, which should shift nothing, yet its vacuum step lies 0.41 ± 0.05 V from that of the stack with no layer, for an unknown cause. So the zero of these shifts is unsure by about that much, and those from the blank were mostly more negative than the measured ones.", "threshold_shift_of_all_cells_V": {"mean": -0.712, "standard_error": 0.066, "cells": 126, "mean_from_the_stack_with_no_layer": -0.309}, "r2SCAN": {"vacuum_step_hafnia_less_silica_eV": -1.226, "slab_gap_eV": 3.382, "highest_filled_state_shares": {"O": 0.95, "Si": 0.02, "Hf": 0.0, "La": 0.01, "In": 0.01}, "lowest_empty_state_shares": {"O": 0.57, "Si": 0.03, "Hf": 0.04, "La": 0.05, "In": 0.31}, "threshold_shift_V": -0.69, "largest_force_left_eV_per_angstrom": 0.117, "dopants": {"In": {"effective_coordination_number": 4.73, "oxygen_bond_angstrom": 2.136, "share_of_its_oxygens_on_Si": 0.44, "share_of_its_oxygens_on_Hf": 0.4}, "La": {"effective_coordination_number": 5.8, "oxygen_bond_angstrom": 2.443, "share_of_its_oxygens_on_Si": 0.45, "share_of_its_oxygens_on_Hf": 0.48}}, "Si_O_Si_bridges": 39, "oxygens_on_one_Si": 18, "O_O_bonds": 0}, "structure_from_the_learned_potentials": {"cell_angstrom": [10.5, 10.5, 31.0], "elements": "O Si Si Si O O O Si O O O Si Si O Si O Si Si Si O Si O O Si O O O Si Si O O O O O Si O O Si O O Si O O O O Si O O Si O O O O Si O Si O O O Si Si O O Si O O O O O O O O O O O O O O O Hf O O O Hf O O O Hf O O Hf O Hf O O O O Hf O O O Hf O O Hf O O Hf Hf Hf O O O Hf O Hf O O O O O Hf Hf Hf Hf O O O Hf Hf O O Hf O O O Hf Hf Hf O Hf O O O O La O O O O O O O O O La O O O In O La O La O La In In In O In La In O", "tags": "001111000001101110010001101001100011101001111100110101001111100011011110122121111112121212212111211222211221211221212212121221111222122211212221111111111111111111111111111111", "positions_angstrom": [[3.377, 3.662, 6.162], [4.443, 4.417, 7.146], [7.051, 6.459, 9.315], [4.63, 1.922, 11.433], [7.452, 1.326, 14.168], [2.175, 7.298, 12.178], [4.053, 10.207, 8.611], [3.452, 9.07, 7.608], [10.32, 10.194, 5.976], [0.429, 7.787, 7.259], [9.6, 4.135, 7.474], [6.078, 8.524, 12.166], [5.265, 10.039, 9.722], [0.727, 4.237, 5.519], [4.011, 2.031, 18.094], [5.362, 2.103, 15.473], [1.176, 8.395, 11.46], [1.226, 7.245, 8.608], [0.24, 4.218, 8.592], [3.576, 5.613, 13.315], [5.361, 7.169, 7.091], [0.87, 9.965, 8.431], [9.397, 2.346, 5.485], [7.585, 5.305, 16.755], [0.63, 1.23, 10.395], [4.699, 8.564, 6.704], [9.807, 2.889, 12.511], [9.644, 3.925, 5.887], [10.428, 0.563, 9.106], [0.007, 8.762, 12.519], [9.196, 10.2, 9.847], [4.219, 6.012, 7.024], [7.773, 5.666, 8.118], [6.551, 6.678, 6.099], [1.787, 0.787, 11.507], [4.949, 3.453, 11.136], [10.195, 3.874, 10.064], [0.819, 9.331, 6.931], [3.508, 6.475, 19.712], [2.749, 7.837, 8.446], [1.814, 3.294, 6.365], [8.07, 7.585, 9.93], [2.094, 9.716, 11.201], [5.428, 0.988, 10.405], [6.312, 3.846, 13.759], [2.595, 5.682, 12.037], [6.019, 4.172, 6.754], [0.948, 5.666, 8.704], [7.916, 9.214, 10.091], [6.76, 9.79, 9.104], [9.992, 1.498, 7.853], [9.17, 5.396, 12.062], [1.41, 1.772, 5.955], [4.673, 4.629, 10.092], [2.364, 9.515, 6.48], [7.235, 5.285, 6.609], [5.311, 8.99, 13.503], [3.06, 1.696, 11.207], [0.675, 7.787, 10.05], [10.213, 4.213, 11.7], [6.128, 2.246, 14.044], [4.112, 3.984, 8.671], [5.928, 7.349, 8.618], [10.37, 1.303, 6.271], [6.149, 5.355, 10.103], [1.259, 0.984, 12.999], [1.483, 3.366, 7.963], [7.462, 9.415, 11.689], [5.085, 8.876, 10.867], [1.265, 4.763, 12.021], [3.454, 5.54, 10.658], [8.346, 4.826, 5.492], [1.717, 9.179, 21.317], [3.423, 5.416, 23.697], [10.421, 0.165, 23.694], [6.868, 1.431, 20.142], [6.921, 7.943, 23.507], [5.073, 1.5, 21.867], [6.881, 9.38, 19.584], [3.507, 8.016, 21.288], [5.168, 6.838, 21.911], [8.53, 9.346, 21.642], [6.46, 6.979, 12.343], [10.422, 3.942, 25.083], [1.647, 1.654, 21.822], [8.67, 2.648, 25.454], [5.111, 3.963, 21.029], [1.672, 1.278, 23.977], [3.729, 9.314, 19.562], [5.171, 7.9, 25.463], [3.423, 3.94, 25.08], [5.252, 0.982, 18.069], [5.174, 1.278, 23.977], [10.313, 6.923, 19.831], [10.236, 4.316, 19.617], [8.489, 8.712, 17.234], [3.42, 2.689, 23.494], [9.116, 2.991, 18.141], [3.616, 1.706, 19.736], [1.676, 5.088, 25.514], [3.422, 0.162, 23.691], [8.672, 6.534, 23.994], [1.671, 2.648, 25.448], [8.648, 6.0, 17.857], [10.457, 2.926, 21.351], [8.672, 10.345, 25.511], [10.423, 5.418, 23.701], [6.835, 8.102, 21.453], [10.421, 9.198, 25.09], [3.435, 2.804, 21.462], [1.658, 6.708, 21.729], [5.172, 2.647, 25.449], [10.414, 2.693, 23.496], [8.661, 5.552, 20.199], [5.172, 5.087, 25.512], [10.382, 8.306, 21.39], [10.413, 7.945, 23.508], [8.669, 7.902, 25.469], [8.717, 4.111, 21.69], [6.921, 2.691, 23.494], [6.891, 6.74, 19.858], [8.671, 1.281, 23.98], [6.96, 2.966, 21.375], [5.174, 6.53, 23.991], [6.923, 3.94, 25.082], [2.487, 9.003, 14.974], [5.187, 9.321, 21.614], [1.901, 4.016, 20.914], [5.211, 0.208, 20.126], [3.422, 9.196, 25.086], [6.924, 5.416, 23.699], [1.673, 10.343, 25.508], [8.6, 0.295, 20.119], [5.171, 10.343, 25.509], [1.669, 7.902, 25.461], [8.674, 5.089, 25.515], [6.964, 7.887, 18.048], [1.55, 5.71, 19.894], [6.922, 9.196, 25.088], [10.164, 1.764, 19.729], [1.672, 6.531, 23.991], [6.923, 0.163, 23.694], [3.42, 7.941, 23.506], [8.647, 6.8, 21.838], [0.158, 6.898, 15.643], [4.452, 4.462, 15.433], [2.71, 1.432, 17.353], [0.001, 3.201, 16.773], [7.395, 4.033, 19.563], [1.268, 9.097, 17.655], [7.678, 5.901, 15.279], [7.703, 3.705, 16.867], [5.65, 8.861, 17.04], [5.101, 1.624, 12.932], [8.77, 1.563, 21.819], [1.418, 1.526, 15.363], [4.297, 3.63, 17.98], [1.484, 6.048, 17.891], [8.455, 1.128, 18.022], [5.316, 5.098, 19.278], [6.141, 5.887, 17.419], [6.932, 0.383, 16.426], [10.055, 0.004, 14.924], [9.284, 0.702, 12.806], [3.874, 6.608, 15.776], [3.314, 8.14, 17.308], [7.54, 5.475, 13.241], [0.485, 8.674, 14.593], [3.78, 7.695, 13.989], [10.095, 9.518, 19.735], [0.952, 5.021, 16.14], [1.585, 0.137, 19.39], [10.269, 7.659, 17.648], [2.262, 3.742, 15.261]]}, "structure_after_r2SCAN": {"cell_angstrom": [10.5, 10.5, 31.0], "elements": "O Si Si Si O O O Si O O O Si Si O Si O Si Si Si O Si O O Si O O O Si Si O O O O O Si O O Si O O Si O O O O Si O O Si O O O O Si O Si O O O Si Si O O Si O O O O O O O O O O O O O O O Hf O O O Hf O O O Hf O O Hf O Hf O O O O Hf O O O Hf O O Hf O O Hf Hf Hf O O O Hf O Hf O O O O O Hf Hf Hf Hf O O O Hf Hf O O Hf O O O Hf Hf Hf O Hf O O O O La O O O O O O O O O La O O O In O La O La O La In In In O In La In O", "tags": "001111000001101110010001101001100011101001111100110101001111100011011110122121111112121212212111211222211221211221212212121221111222122211212221111111111111111111111111111111", "positions_angstrom": [[3.377, 3.662, 6.162], [4.443, 4.417, 7.146], [7.062, 6.47, 9.313], [4.615, 1.991, 11.266], [7.396, 1.467, 14.019], [2.136, 7.388, 12.164], [4.053, 10.207, 8.611], [3.452, 9.07, 7.608], [10.32, 10.194, 5.976], [0.429, 7.787, 7.259], [9.6, 4.135, 7.474], [6.065, 8.618, 12.1], [5.298, 10.164, 9.664], [0.727, 4.237, 5.519], [3.732, 2.342, 17.839], [5.261, 2.362, 15.215], [1.132, 8.456, 11.403], [1.226, 7.245, 8.608], [0.24, 4.218, 8.592], [3.737, 5.789, 13.131], [5.361, 7.169, 7.091], [0.87, 9.965, 8.431], [9.397, 2.346, 5.485], [7.303, 5.659, 16.567], [0.591, 1.261, 10.387], [4.699, 8.564, 6.704], [9.993, 3.02, 12.624], [9.644, 3.925, 5.887], [10.428, 0.563, 9.106], [-0.031, 8.909, 12.42], [9.191, 10.223, 9.828], [4.219, 6.012, 7.024], [7.773, 5.666, 8.118], [6.551, 6.678, 6.099], [1.814, 0.784, 11.408], [4.767, 3.568, 11.151], [10.217, 3.875, 10.078], [0.819, 9.331, 6.931], [3.2, 6.83, 19.472], [2.749, 7.837, 8.446], [1.814, 3.294, 6.365], [8.104, 7.616, 9.864], [2.088, 9.723, 11.071], [5.492, 1.186, 10.184], [6.318, 3.949, 13.46], [2.659, 5.814, 11.928], [6.019, 4.172, 6.754], [0.948, 5.666, 8.704], [7.919, 9.231, 10.05], [6.77, 9.807, 9.056], [9.992, 1.498, 7.853], [9.229, 5.47, 12.003], [1.41, 1.772, 5.955], [4.651, 4.714, 10.051], [2.364, 9.515, 6.48], [7.235, 5.285, 6.609], [5.362, 8.967, 13.5], [3.08, 1.649, 10.997], [0.635, 7.779, 10.031], [10.3, 4.297, 11.696], [6.083, 2.387, 13.811], [4.112, 3.984, 8.671], [5.928, 7.349, 8.618], [10.37, 1.303, 6.271], [6.175, 5.323, 10.069], [1.323, 0.99, 12.897], [1.483, 3.366, 7.963], [7.458, 9.49, 11.632], [5.047, 9.102, 10.879], [1.357, 4.858, 11.944], [3.471, 5.728, 10.518], [8.346, 4.826, 5.492], [1.406, 9.528, 21.056], [3.109, 5.8, 23.441], [10.108, 0.549, 23.438], [6.577, 1.809, 19.873], [6.608, 8.327, 23.25], [4.771, 1.864, 21.608], [6.6, 9.767, 19.302], [3.21, 8.384, 21.039], [4.863, 7.214, 21.656], [8.226, 9.737, 21.379], [6.46, 7.072, 12.064], [10.109, 4.326, 24.826], [1.33, 2.008, 21.58], [8.357, 3.032, 25.198], [4.729, 4.325, 20.828], [1.359, 1.662, 23.72], [3.432, 9.658, 19.322], [4.858, 8.284, 25.206], [3.109, 4.324, 24.823], [4.963, 1.279, 17.807], [4.86, 1.661, 23.72], [9.994, 7.273, 19.603], [9.889, 4.67, 19.328], [8.215, 9.086, 16.988], [3.107, 3.073, 23.237], [9.089, 3.338, 17.807], [3.325, 2.046, 19.473], [1.362, 5.472, 25.257], [3.109, 0.546, 23.434], [8.359, 6.918, 23.738], [1.358, 3.032, 25.191], [8.293, 6.47, 17.628], [10.153, 3.276, 21.098], [8.359, 10.728, 25.254], [10.11, 5.802, 23.445], [6.541, 8.502, 21.204], [10.108, 9.581, 24.833], [3.11, 3.137, 21.206], [1.356, 7.068, 21.491], [4.859, 3.031, 25.192], [10.101, 3.077, 23.239], [8.322, 5.91, 19.983], [4.859, 5.471, 25.256], [10.061, 8.679, 21.13], [10.1, 8.328, 23.251], [8.356, 8.285, 25.212], [8.422, 4.471, 21.437], [6.607, 3.075, 23.238], [6.586, 7.141, 19.631], [8.358, 1.665, 23.723], [6.625, 3.334, 21.117], [4.861, 6.913, 23.734], [6.61, 4.324, 24.826], [2.492, 9.233, 14.827], [4.894, 9.7, 21.362], [1.568, 4.35, 20.642], [4.929, 0.57, 19.862], [3.109, 9.58, 24.829], [6.611, 5.8, 23.442], [1.36, 10.727, 25.251], [8.326, 0.69, 19.828], [4.858, 10.727, 25.252], [1.356, 8.285, 25.204], [8.361, 5.473, 25.258], [6.717, 8.217, 17.824], [1.236, 6.068, 19.677], [6.609, 9.579, 24.832], [9.943, 2.117, 19.469], [1.359, 6.914, 23.734], [6.61, 0.547, 23.438], [3.106, 8.325, 23.249], [8.332, 7.178, 21.598], [-0.044, 7.214, 15.391], [4.498, 4.68, 15.232], [2.43, 1.756, 17.098], [-0.059, 3.622, 16.481], [6.927, 4.508, 19.423], [1.017, 9.398, 17.376], [7.218, 6.149, 15.045], [7.561, 4.087, 16.721], [5.363, 9.088, 16.788], [5.123, 1.618, 12.734], [8.477, 1.938, 21.543], [1.226, 2.008, 15.064], [4.062, 3.928, 17.705], [1.168, 6.418, 17.706], [8.273, 1.499, 17.754], [4.976, 5.452, 19.074], [5.818, 6.19, 17.19], [6.743, 0.626, 16.239], [9.951, 0.286, 14.742], [9.253, 0.827, 12.649], [3.186, 6.633, 15.626], [3.062, 8.399, 17.134], [7.508, 5.607, 13.047], [0.477, 9.023, 14.501], [3.676, 7.842, 13.892], [9.796, 9.872, 19.469], [1.185, 5.541, 15.813], [1.304, 0.463, 19.11], [9.992, 7.973, 17.381], [2.274, 4.035, 14.972]]}, "run_times": ["melt and quench of 2 cells with the learned potential PET-MAD, 64 runs (174 atoms): 2,218 to 4,965 s each on 4 vCPUs (AMD EPYC, Intel Xeon).", "r²SCAN relaxation, 128 runs (174 atoms): 149 to 1,180 s each on 16 vCPUs (AMD EPYC, Intel Xeon).", "HSE06 single point, 4 runs (174 atoms): 470 to 795 s each on 16 vCPUs (AMD EPYC, Intel Xeon)."]}